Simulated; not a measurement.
{"film": "amorphous In–Ga–Zn oxide (In:Ga:Zn = 2:1:2)", "defect": "an oxygen vacancy", "method": "Plane-wave PAW DFT in VASP 6.6.1, with the potentials In_d, Ga_d_GW, Zn, O and H, at 450 eV, in a periodic amorphous cell of about 72 metal atoms, made self-consistent at the one k-point (¼, ¼, ¼). Each run begins with a rough one in PBEsol, which in a charged cell gives a BRMIX warning, as it starts from neutral atoms. Every run is a single point at a structure that r²SCAN relaxed in our DFT code, in a cell that a learned potential had quenched. A defect's structure is a minimum from a search about one site. It needn't be the lowest there, nor its charge the stable one. The cell has one defect for about 100 O, and a uniform background cancels any charge. Its O are matched to the perfect film's by the least movement, which also names any vacant site, and a distance from the defect is from the nearest of that site and its H. r²SCAN and LAK are meta-GGAs, and HSE06 is a screened hybrid. A shift is a core electron's binding energy, as XPS sees it, less its element's mean in the perfect cell. An initial-state shift has no hole, and is that of the depth of r²SCAN's 1s level, for the metals too. A shift with the hole comes from the cost in total energy of taking an electron from one atom's O 1s, In 3d, Ga 2p or Zn 2p shell and out of the cell, while the valence electrons relax, without spin, and the atoms and the other core electrons are held. That cost less the 1s level's depth is set against its mean over eight O, or two atoms of that metal, drawn at random from the perfect cell, and the difference is added to the initial-state shift. A defect's cell is aligned with the perfect one on the levels of the half of the atoms that lie furthest from the defect. The atoms described are any hydroxyl's O, the nearest metal to any H on metal and, where electrons are trapped, the nearby metal or pair of metals whose spheres gain most s electrons in r²SCAN. Beside an H, those must also match the metals that hold the electrons in our DFT code. If that leaves no O or no metal, the most changed one is added, which is that within 4 Å whose 1s level the defect moves most, up or down. In, Ga and Zn count as bonded to O within 2.65, 2.35 and 2.5 Å, and to H within 2.45, 2.2 and 2.25, and H to O within 1.3.", "film's_making": "The film is modelled by 7 cubic, periodic and stoichiometric cells of 161 atoms, with no surface and no hydrogen of their own. A learned potential cooled each from a melt, at 10 K/ps from 1,900 to 700 K, at no pressure. 1 more of this film's cells was dropped for beginning to crystallise. r²SCAN relaxed the cells to zero pressure, though a cube keeps a shear stress of about 1 GPa, and aged them: it put a vacancy (neutral, and +2) or a proton at each O, or a hydride beside each metal atom, relaxed, undid that and relaxed again, and kept any form that was over 0.04 eV lower with no O–O or metal–metal bond. A wider search can still find lower ones. A sputtered or ALD film isn't made so, and its structure may differ.", "known_errors": "An initial-state shift can have the wrong sign beside a defect: in our first 450 or so defects, r²SCAN's hole added 0.4 to 1.0 eV at a hydroxyl, and took 0.3 to 1.0 eV from a metal with trapped electrons, 0.2 ± 0.1 from a hydride's metal and 0.1 ± 0.2 from an O beside a vacancy. Beside a charged defect that was alone, with no free carriers, the shifts would be roughly 0.2 eV higher for each positive charge and lower for each negative one, which can be 100% of them, and that isn't added. The few drawn atoms leave the zero of the shifts with a hole unsure by about 0.04 eV, or 8% of a shift of 0.5 eV. In five defects' cells, a cutoff of 600 eV or four k-points moved r²SCAN's shifts by at most 0.01 eV, or 2% of their mean size. Between gases, such shifts were within about 5% of those of PySCF with all electrons, though each metal had only two or three gases. No larger cell was tried, and no second code has repeated a film.", "lab_check": "Against hydroxyls' measured O 1s shifts in eight crystalline hydroxides and oxyhydroxides, r²SCAN's were 14% (0.16 eV) off on average, mostly too small, which passes our bar of 25%. LAK's and HSE06's were 12% off. In amorphous InGaZnO₄, ZnGa₂O₄ and ZnAl₂O₄, seven separations of O 1s from a metal's line, less the same in that metal's own oxide, were 92% (0.23 eV) off in r²SCAN, which misses that bar, though the sources themselves scatter by 0.1 to 0.3 eV. The shifts of metal–metal bonds in GaSe and InSe had the right sign and were 33% too small, but are too few for a test. No shift at a vacancy or a hydride was checked.", "series": "XPS shifts: oxygen vacancies in amorphous In–Ga–Zn oxide (In:Ga:Zn = 2:1:2)", "cell": {"name": "cell 7, site 105", "atoms_with_no_defect": "In28 Ga14 Zn28 O91", "side_Å": 12.69, "film's_density_g/cm³": 6.03}, "charge": "+2", "metals_about_the_vacant_site_in_the_perfect_film": "In2Zn", "atoms_within_4_Å_of_the_defect_or_described_below,_by_their_numbers_in_this_cell,_xyz_in_Å": "the vacant site: 0.00 0.00 0.00; In 3: -1.54 -0.84 -1.46; O 145: 1.54 1.80 -0.28; O 102: -1.73 1.24 -1.22; Zn 54: -0.19 2.46 -0.84; O 153: -2.49 -0.67 0.68; Zn 42: -1.58 0.09 2.27; O 157: 2.01 -1.90 0.55; O 84: 0.13 -2.27 -1.69; In 0: 2.88 0.12 -0.38; O 151: -0.15 -0.85 2.94; Zn 45: 0.76 -2.31 2.12; O 80: -0.45 -0.35 -3.33; Ga 36: 1.12 -1.26 -2.97; O 123: 2.55 -0.30 -2.36; O 127: -2.22 1.84 1.99; Ga 39: 1.09 -3.45 -0.56; In 23: -3.43 1.27 0.11; Zn 59: -0.69 3.27 1.77; Ga 33: 2.52 2.68 1.15; O 144: 0.01 -3.78 0.98; O 125: 3.49 1.08 1.45", "atoms": [{"line": "O 1s of atom 102", "is": "the most changed O within 4 Å", "neighbours_(and_how_many_O_each_metal_has)": "Zn at 2.00 Å (4 O), Zn at 2.08 Å (6 O), In at 2.11 Å (5 O), In at 2.16 Å (5 O)", "from_the_defect_Å": 2.46, "in_the_perfect_film": "Zn at 1.96 Å (4 O), Zn at 1.97 Å (5 O), In at 2.14 Å (5 O), In at 2.15 Å (6 O)", "moved_from_there_Å": 0.34, "initial-state_shift_in_r²SCAN_eV": 0.38, "of_which_the_change_from_the_perfect_film_eV": 0.54, "shift_with_the_hole_eV": {"r²SCAN": 0.22, "LAK": 0.21, "HSE06": 0.23}}, {"line": "Zn 2p of atom 42", "is": "the most changed metal within 4 Å", "neighbours": "O at 1.84, 1.89 and 1.98 Å; nearest metal In at 3.09 Å", "from_the_defect_Å": 2.76, "in_the_perfect_film": "O at 1.87, 1.96, 1.98 and 2.00 Å; nearest metal Zn at 3.15 Å", "moved_from_there_Å": 0.8, "initial-state_shift_in_r²SCAN_eV": 1.06, "of_which_the_change_from_the_perfect_film_eV": 1.13, "shift_with_the_hole_eV": {"r²SCAN": 0.93, "LAK": 0.89, "HSE06": 1.03}}], "other_atoms_within_4_Å": {"columns": "the atom (and its neighbours), its distance from the defect in Å, its initial-state shift in r²SCAN, and the change in that from the perfect film, in eV", "rows": ["In 3 (5 O, was 6 O) 2.28 0.74 0.60", "O 145 (InGaZn, was In2GaZn) 2.38 -0.13 -0.18", "Zn 54 (4 O) 2.61 0.28 0.01", "O 153 (In2GaZn) 2.67 0.85 0.52", "O 157 (InGa2Zn) 2.82 0.70 0.15", "O 84 (InGa2, was In2Ga2) 2.84 1.05 0.26", "In 0 (6 O, was 5 O) 2.91 0.33 0.02", "O 151 (InZn2) 3.06 0.65 0.41", "Zn 45 (4 O) 3.23 0.41 0.26", "O 80 (InGaZn2) 3.38 0.39 -0.02", "Ga 36 (4 O) 3.42 0.14 0.05", "O 123 (In2Ga) 3.49 0.46 0.05", "O 127 (InGaZn2) 3.51 0.70 0.31", "Ga 39 (5 O) 3.66 0.22 0.09", "In 23 (5 O) 3.66 0.51 0.35", "Zn 59 (4 O) 3.78 0.11 0.09", "Ga 33 (5 O) 3.85 -0.34 -0.19", "O 144 (Ga2Zn2) 3.90 0.54 0.19", "O 125 (In2GaZn) 3.93 0.24 -0.24"]}, "initial-state_shifts_in_r²SCAN_of_the_cell's_90_O": {"mean_change_from_the_perfect_film_of_the_11_within_4_Å_eV": 0.18, "greatest_eV": {"here": 1.05, "at_the_same_sites_in_the_perfect_film": 0.9}, "number_over_+0.8_eV": {"here": 2, "at_the_same_sites_in_the_perfect_film": 1}}, "rough_addition_to_the_shifts_beside_the_defect_if_it_were_alone,_with_no_background_or_free_carriers,_as_a_point_charge_in_the_film's_calculated_static_permittivity_eV": 0.4, "mean_seconds_for_one_hole_on_16_vCPUs,_with_the_last_two_starting_from_r²SCAN's_orbitals": {"the start in PBEsol": 178, "r²SCAN": 288, "LAK": 342, "HSE06": 1959}, "run_times": ["r²SCAN ground state, with core levels and field gradients, in VASP, 2 runs (160 to 161 atoms): 686 to 905 s each on 16 vCPUs (AMD EPYC, Intel Xeon).", "single points with a core hole in r²SCAN, then LAK, then HSE06, in VASP, 2 runs (160 atoms): 2,695 to 2,844 s each on 16 vCPUs (AMD EPYC, Intel Xeon).", "LAK ground state, with core levels and field gradients, in VASP (160 atoms): 624 s on 16 vCPUs (Intel Xeon).", "HSE06 ground state, with core levels and field gradients, in VASP (160 atoms): 3,805 s on 16 vCPUs (AMD EPYC)."]}